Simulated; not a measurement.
{"formula": "Li4MoBr6F", "space_group": "F-43m", "property": "Bader charges", "method": {"name": "r²SCAN+U+rVV10 (U = 2.7 eV on Mo), with Bader's analysis of the density", "program": "our DFT code", "known_error": "In our tests on over 100 crystals, our DFT code's and VASP's mean charges of an element differed by 0.01 e in the median, and by about 0.3 e at most, in perchlorates, where our DFT code's match a calculation with all the electrons."}, "notes": ["A Bader charge is not an oxidation state: in a salt it's usually smaller, and in an alloy it also counts how the atoms share the space.", "Our own script averages the atoms' charges, and gives any maximum of the density on a bond between two like atoms of a non-metal or metalloid to those atoms.", "The remaining notes are on the crystal's structure and ground state.", "r²SCAN+U+rVV10 can choose the wrong magnetic order, or give one to a crystal that really has none."], "caution": "The crystal's structure or ground state is in some doubt; see the notes after the results.", "structure": {"cell": {"a": 10.737}, "sites": [["Li", "16e", 0.3516, 0.3516, 0.3516], ["Mo", "4a", 0, 0, 0], ["Br", "24f", 0.2436, 0, 0], ["F", "4c", 0.25, 0.25, 0.25]], "relaxed_in": "r²SCAN+U+rVV10 (U = 2.7 eV on Mo)", "starting_structure": "a calculated one, made by putting other elements into a structure from the Materials Project or the Crystallography Open Database and relaxing it with the learned potential PET-OMat"}, "values": {"mean_charges_e": {"Li": 0.9, "Mo": 1.57, "Br": -0.71, "F": -0.93}, "mean_basin_volumes_Å3": {"Li": 3.7, "Mo": 15.2, "Br": 39.4, "F": 20.3}}, "ground_state": {"method": "r²SCAN+U+rVV10", "program": "our DFT code", "energy_above_hull_meV_per_atom": 73, "magnetic_order": "antiferromagnetic"}, "notes_on_the_results": {"notes": ["The basins leave out 7% of the cell, where the density is under 0.001 electrons per bohr³.", "The remaining notes are on the crystal's structure and ground state.", "The gap in r²SCAN+U+rVV10 may be too narrow, but a U on Mo or W can also open a gap in a crystal that is really a metal."]}, "run_times": {"this_property": ["Our DFT code, r²SCAN+U+rVV10 single point with Bader charges (24 atoms, 64 k-points, spin-polarised): 36 s on 16 vCPUs (Intel Xeon)."]}}